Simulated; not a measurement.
{"title": "A matched pair for the selective deposition of Ga₂O₃: GaCl₃, with SiMe₃(NMe₂) as the inhibitor, on Mo(110) and on HfO₂", "precursor": "GaCl₃ [gallium trichloride]", "inhibitor": "SiMe₃(NMe₂) [(dimethylamino)trimethylsilane]", "co-reactant": "H₂O [water]", "series": ["Selective deposition: each precursor, after SiMe₃(NMe₂) [(dimethylamino)trimethylsilane], on two surfaces. The first is bare Mo(110), and the second is amorphous HfO₂ with 6.7 OH per nm²"], "method": "Plane-wave PAW DFT, on periodic slabs. Learned potentials quenched any glass and proposed the poses and paths, and r²SCAN+rVV10 refined the lowest, so it gives the structures, bond lengths and charges. The other functionals' energies are single points on those structures, with hybrids only where the slab has a gap. A lower pose or path may exist, and only a few sorts of first reaction were searched. On a layer those were up to three sorts at what is left of the surface, and one attack on the inhibitor.", "known_errors": "Such calculations failed our test of whether they predict a measured selectivity. A kinetic rule, which we fixed beforehand, turned their energies into a call of growth on one surface, on the other, or with no selectivity. It was right for 22 of 50 published cases (44%), where always saying “no selectivity” is right for 25. Of the 25 selective cases it got 6 and had 3 backwards, and it called 9 of the other 25 selective. Where all the functionals agreed it was right for 19 of 38. On 24 further cases it got 11, as does that same guess. This tests the slabs, the energies and that rule together, and says nothing of any one energy's accuracy. The simpler comparisons of rates that are given here weren't tested themselves, and neither they nor the methods' agreement should be read as a forecast of whether or where a film grows. Each surface is one small, ideal patch, which is taken to stay as it is. A rate is that of the most reactive site that was found, however scarce, so a face with few such sites can seem as reactive as one with many. Steps, grain boundaries, dirt, later reactions, the precursor's decomposition in the gas and the growth of nuclei are left out, so a ratio of first steps' rates isn't a film's selectivity. This method's transition states missed our check against measurements: r²SCAN+rVV10 put 18 of 19, mostly of small molecules on silicon and metals, lower against the gas than experiments do, and was off by 0.38 eV on average (76% of their mean size, or 3.7 decades in a rate at 250 °C), and rev-vdW-DF2 by 0.30 eV (59%). A second check judged r²SCAN+rVV10's mean errors by pass marks that we fixed beforehand. Its measurements are mostly of small molecules, and its desorptions mostly of weakly bound ones, near 200 K. The 55 free-energy barriers to desorption from metals were 22% off, mostly too high, which passes, but is no better than guessing one value for all (rev-vdW-DF2 was 30% off, mostly too low, and misses). Without Au and Ag r²SCAN+rVV10's error is 32%, which would miss. The 31 on bare oxides and graphite were 18% off, which passes (rev-vdW-DF2 was 29% off, and misses). The 20 prefactors of desorption were 1.5 decades off, mostly too high, which only just passes, but is no better than guessing one value for all. The 16 free-energy barriers to a first reaction on metals were 26% off, mostly too low, which misses (rev-vdW-DF2 was 26% off, mostly too low, and misses). The 14 free-energy barriers to a layer's decomposition on metals were 51% off, mostly too high, which misses, and is no better than guessing one value for all (rev-vdW-DF2 was 50% off, and misses). The worst was four times too high, in a perfect layer that left its fragments no free site, and 3 more layers gave no value. The 10 chances that a precursor reacts at a collision were 4.2 decades off, too high in 8, which misses, and is no better than guessing one value for all (rev-vdW-DF2 was 4.0 decades off, too high in 8, and misses). About half of those references are our estimates from the dose that saturates a face, whereas the calculation is for its best site. The 12 chances that H₂ or CH₄ reacts at a collision with a metal were 1.6 decades off, too high in 12, which passes (rev-vdW-DF2 was 1.0 decades off, too high in 10, and passes). The 43 full layers' densities were 27% off, which misses. On metals the outcome was right for 42 of 43 molecules that react on heating, and 18 of 27 that leave whole, which misses. Another 5 of its slowest cases hadn't ended. No rate was checked for a precursor of Mo, Ru or Hf, on a native oxide, or for any precursor on a layer.", "definitions": "Energies are electronic ones, in eV, with no zero-point term. A binding energy, a top and a reaction energy count from the surface and the molecule apart, and are negative where they lie lower. A reaction's top is its highest saddle, or what stands in for one, and its products may lie higher still. Its barrier is that top above the whole molecule's bound state, as it's given. No barrier was searched between that state and the gas or a path's start, so the desorption barrier is taken as the binding's size. A reaction's values are those of the site where its path was followed, and its product may lie lower at another. A table of the fastest reaction's rates takes each method's own fastest at each temperature. But on a layer each reaction's way in from the gas was followed too, and gives the top where it's the harder step. A layer's loss counts from the intact layer, with any co-reactant apart. It's that of one of the better-held molecules, so a weaker one may go sooner, and the last ones later. A method that has no value for it is given r²SCAN+rVV10's in the fates. Those and the uptakes are a freshly dosed layer's, before any co-reactant. A star marks what is bound to the surface, and ·H a molecule or ligand that has taken up a hydrogen.", "rates": {"about": "Rates are by transition-state theory, from each named method's energies on r²SCAN+rVV10's structures, with a value for each temperature. The spread is the range of the methods' logarithms. rev-vdW-DF2 and optB88-vdW are close kin, so their agreement shows little. Gases are ideal, with their translation, rigid rotation, symmetry number and spin. Calculated vibrations are r²SCAN+rVV10's harmonic ones, of the whole molecule and of the surface's light atoms that it engages. A small imaginary one counts as real, and any under 50 cm⁻¹ is raised to that. Vibrations from the clean face are r²SCAN+rVV10's harmonic ones for the same sort of state without the inhibitor, so they leave out any entropy that crowding takes. Estimated vibrations come from a rule of ours, which turns a gas's rigid motions into soft vibrations and is fitted to calculated ones, so their prefactors are only typical ones. On 919 calculated states, most of them outside that fit, it misses the free energy's thermal part by 12% on average (about 13-fold in a rate at 280 °C), and by far more with bulky ligands, so it's shifted to match a like calculated state where there is one. Every site is taken to cover 0.2 nm², to match the calculated one, to ignore its neighbours and to trap each molecule that strikes it while it's empty. Desorption follows from that by detailed balance. “At once” marks a constant over kT/h, about 10¹³ s⁻¹, where this theory fails and no spread is given. A reaction's rate is how fast an unreacted site is converted for good, if that were its only reaction. A product can fall back until its by-product leaves, or until a further step uses it up, which is assumed to take a second. Only the time that a site spends unreacted is counted, so a rate can exceed that step's. A reaction with no barrier, whose product lies below the bound molecule, is taken straight from the gas, with no wait as that molecule, so its rate is an upper limit. A layer's group that leaves as a molecule counts as lost only once it's in the gas. An H atom that splits off an arriving molecule on a metal is assumed not to return. The rate includes the wait for a molecule, so it can't exceed the collisions, and methods that all reach that limit may still differ on the barrier. Tunnelling, other conformers and a weakly bound molecule's free gliding are left out, so the spread isn't the whole error. These are single steps on an ideal face, and not rates of growth.", "celsius": [150, 250, 350], "pressures_Pa": {"precursor": 10, "inhibitor": 100, "co-reactant": 100}}, "surfaces": {"Mo(110)": {"is": "bare Mo(110)", "work_function_eV": {"r²SCAN+rVV10": 4.74}}, "HfO₂": {"is": "amorphous HfO₂ with 6.7 OH per nm²", "note": "This is one patch of 1.2 nm² of one glass, whose sites differ from each other and from other patches'.", "slab's_band_edges_from_the_vacuum_eV": {"r²SCAN+rVV10": {"highest_filled": -5.69, "lowest_empty": -1.4}, "HSE06-D3(BJ)": {"highest_filled": -6.39, "lowest_empty": -1.07}}}}, "precursor_on_the_clean_surfaces": {"Mo(110)": {"cell": "1.12 nm², 64 atoms before the gas, 3×3 k-points and 510 eV", "doubts": ["Some of these results are doubtful; see the notes after them."], "whole_molecule": "No adsorbed state in which it stays whole is given.", "fastest_reaction_by_r²SCAN+rVV10_at_250_C": {"equation": "GaCl₃ → Ga* + Cl* + Cl* + Cl*, in which further bonds part too", "doubts": ["Some of these results are doubtful; see the notes after them."], "sort": "scission of its Ga–Cl bond", "bader_charge_of_the_gas's_atoms_at_its_end_e": -1.85, "reaction_energy_eV": {"r²SCAN+rVV10": -5.3, "rev-vdW-DF2": -5.1, "optB88-vdW": -5.03, "spread": "0.27 eV (5%)"}, "vibrations": "calculated", "notes_on_the_results": {"doubts": ["No barrier was found on the path to its product, so its rate is an upper limit.", "In its product's settled form a further bond (Ga–Cl) is 38% longer than in the gas, and so has all but parted.", "Bonds other than its own changed too, and the energies include that.", "Its reaction energy is that of a lower form of the product, to which no way was calculated."]}}, "notes_on_the_results": {"doubts": ["No bound state of the whole molecule was found, as the poses that DFT relaxed reacted.", "The search for poses also met a reacted state (GaCl₃ → Ga* + Cl* + Cl* + Cl*) at about -5.8 eV in r²SCAN+rVV10, below the bound molecule and every product on the surface that is given. No path to it is given, so the molecule may be held more firmly than these values and rates suggest."]}}}, "inhibitor_on_the_clean_surfaces": {"Mo(110)": {"cell": "1.12 nm², 64 atoms before the gas, 3×3 k-points and 510 eV", "whole_molecule": {"held_by": "1 bond between its N and the face's Mo", "shortest_distances_Å": {"its N to the face's Mo": 2.45}, "its_most_stretched_bond": "Si–N, by 5%", "bader_charge_of_the_bound_molecule_e": -0.12, "binding_energy_eV": {"r²SCAN+rVV10": -1.33, "rev-vdW-DF2": -1.1, "optB88-vdW": -1.15, "spread": "0.23 eV (17%)"}, "vibrations": "calculated", "desorption": {"log10_prefactor_per_second_at_250_C": 18.6, "log10_rate_constant_per_second": {"r²SCAN+rVV10": [3.2, 6.1, 8.1], "rev-vdW-DF2": [5.9, 8.4, 10.0], "optB88-vdW": [5.3, 7.9, 9.6], "spread": [2.7, 2.3, 1.9]}}}, "fastest_reaction_by_r²SCAN+rVV10_at_250_C": {"equation": "SiMe₃(NMe₂) → C₅H₁₄NSi* + H*, by C–H scission", "doubts": ["Some of these results are doubtful; see the notes after them."], "sort": "scission of one of its C–H bonds", "lengths_at_its_top_Å": {"C–H, parting": 1.43}, "bader_charge_of_the_gas's_atoms_at_its_end_e": -1.11, "reaction_energy_eV": {"r²SCAN+rVV10": -2.35, "rev-vdW-DF2": -2.03, "optB88-vdW": -1.97, "spread": "0.38 eV (16%)"}, "vibrations": "calculated", "log10_prefactor_per_second_at_250_C": 12.0, "notes_on_the_results": {"doubts": ["Its reaction energy is that of a lower form of the product, to which no way was calculated."]}}, "other_reactions": [{"equation": "SiMe₃(NMe₂) → SiC₄H₁₂N* + CH₃*", "doubts": ["Some of these results are doubtful; see the notes after them."], "r²SCAN+rVV10": {"reaction_energy_eV": -2.36}, "notes_on_the_results": {"doubts": ["Its reaction energy is that of a lower form of the product, to which no way was calculated."]}}, {"equation": "SiMe₃(NMe₂) → SiMe₃* + NMe₂*", "doubts": ["Some of these results are doubtful; see the notes after them."], "r²SCAN+rVV10": {"reaction_energy_eV": -2.42}, "notes_on_the_results": {"doubts": ["No path was found.", "On its path the molecule comes near its periodic image, so the values include that contact."]}}]}, "HfO₂": {"cell": "1.19 nm², 105 atoms before the gas, 1×1 k-points and 540 eV", "whole_molecule": {"held_by": "1 bond between its N and the face's Hf", "shortest_distances_Å": {"its N to the face's Hf": 2.73}, "its_most_stretched_bond": "Si–N, by 4%", "bader_charge_of_the_bound_molecule_e": 0.02, "binding_energy_eV": {"r²SCAN+rVV10": -1.17, "rev-vdW-DF2": -0.89, "optB88-vdW": -1.18, "HSE06-D3(BJ)": -1.27, "ωB97M-V": -1.31, "spread": "0.42 eV (36%)"}, "vibrations": "calculated", "desorption": {"log10_prefactor_per_second_at_250_C": 19.3, "log10_rate_constant_per_second": {"r²SCAN+rVV10": [6.9, 9.3, 10.9], "rev-vdW-DF2": [10.4, 12.1, "at once"], "optB88-vdW": [6.9, 9.3, 10.9], "HSE06-D3(BJ)": [5.8, 8.4, 10.1], "ωB97M-V": [5.3, 8.0, 9.8], "spread": [5.1, 4.1, null]}}}, "fastest_reaction_by_r²SCAN+rVV10_at_250_C": {"equation": "O–H* + SiMe₃(NMe₂) → O–SiMe₃* + HNMe₂", "sort": "exchange of its NMe₂ with the face's O–H", "lengths_at_its_top_Å": {"O–H, parting": 1.67, "H–N, forming": 1.04, "Si–O, forming": 1.85}, "reaction_energy_with_the_by_product_in_the_gas_eV": {"r²SCAN+rVV10": -0.96, "rev-vdW-DF2": -0.85, "optB88-vdW": -0.94, "HSE06-D3(BJ)": -1.02, "ωB97M-V": -0.95, "spread": "0.17 eV (18%)"}, "desorption_barrier_of_the_by_product_eV": {"r²SCAN+rVV10": 0.95, "rev-vdW-DF2": 0.84, "optB88-vdW": 1.01, "HSE06-D3(BJ)": 0.97, "ωB97M-V": 0.93, "spread": "0.17 eV (18%)"}, "vibrations": "calculated", "log10_prefactor_per_second_at_250_C": 11.8}, "other_reactions": [{"equation": "SiMe₃(NMe₂) → SiMe₃* + NMe₂*, with further changes of bonds", "doubts": ["Some of these results are doubtful; see the notes after them."], "r²SCAN+rVV10": {"reaction_energy_eV": -1.41}, "notes_on_the_results": {"doubts": ["Bonds other than its own changed too, and the energies include that.", "Its reaction energy is that of a lower form of the product, to which no way was calculated."]}}]}}, "inhibitor_layers": {"Mo(110)": {"form": "a layer of SiC₅H₁₄N from SiMe₃(NMe₂), held by C–Mo and N–Mo bonds (SiMe₃(NMe₂) → SiC₅H₁₄N* + ½ H₂)", "molecules_in_the_cell": 3, "molecules_per_nm2": 2.0, "height_Å": 5.5, "bonds_to_the_face": {"C–Mo": {"for_each_molecule": 2.3, "mean_Å": 2.36}, "N–Mo": {"for_each_molecule": 1.0, "mean_Å": 2.44}}, "share_of_the_face_hidden_from_above": 0.82, "widest_opening_from_above_Å": 1.9, "widest_opening_with_one_missing_Å": 7.2, "energy_of_adding_the_first_eV": {"r²SCAN+rVV10": -1.64, "rev-vdW-DF2": -1.46, "optB88-vdW": -1.42, "spread": "0.22 eV (13%)"}, "loss_by_heat": {"equation": "C₅H₁₄NSi* → CH₂* + C₄H₁₂NSi*", "doubts": ["Only the scission of one of each molecule's Si–C bonds was searched. Its other bonds may part far sooner.", "Some of these results are doubtful; see the notes after them."], "reaction_energy_eV": {"r²SCAN+rVV10": -0.34, "rev-vdW-DF2": -0.27, "optB88-vdW": -0.13, "spread": "0.21 eV (62%)"}, "vibrations": "calculated and estimated", "log10_rate_of_crossing_its_top_per_molecule_per_second": {"r²SCAN+rVV10": [9.5, 10.1, 10.5], "rev-vdW-DF2": [9.8, 10.3, 10.7], "optB88-vdW": [8.6, 9.4, 9.9], "spread": [1.2, 0.9, 0.8]}, "notes_on_the_results": {"doubts": ["By r²SCAN+rVV10 at 250 °C its product mostly falls back, so its rate of crossing is an upper limit on its decomposing by this path.", "In C₅H₁₄NSi* → CH₂* + C₄H₁₂NSi* nothing was followed to the gas. Its products lie where the path ended, which may be far above their lowest places. So the molecule may decompose nearly as fast as it crosses that top."]}}, "loss_by_H₂O": {"equation": "C₅H₁₄NSi* + H₂O → SiMe₃(NMe₂) + OH*", "doubts": ["Some of these results are doubtful; see the notes after them."], "reaction_energy_with_the_by_product_in_the_gas_eV": {"r²SCAN+rVV10": 0.45, "rev-vdW-DF2": 0.39, "optB88-vdW": 0.39, "spread": "0.06 eV (13%)"}, "the_same_with_the_product_settled_to_a_lower_form_which_the_rates_do_not_use_eV": {"r²SCAN+rVV10": -0.12, "rev-vdW-DF2": -0.11, "optB88-vdW": -0.07, "spread": "0.05 eV (42%)"}, "vibrations": "calculated", "log10_rate_per_molecule_per_second": {"r²SCAN+rVV10": [1.1, 1.3, 1.6], "rev-vdW-DF2": [0.4, 0.8, 1.1], "optB88-vdW": [1.3, 1.5, 1.7], "spread": [0.9, 0.7, 0.6]}, "notes_on_the_results": {"doubts": ["This is of H₂O's binding. The face has rearranged under the bound molecule, in that 1 of its Mo–H and 1 of its Mo–C bonds parted. The binding includes that, and no barrier to it was searched for.", "The layer is crowded, in that its weakest molecule gains 0.4 eV less than a lone one in r²SCAN+rVV10. Any one molecule's loss can relieve that, so a fast loss may only thin the layer."]}}}, "HfO₂": {"height_Å": 3.5, "bonds_to_the_face": {"Si–O": {"for_each_molecule": 1.0, "mean_Å": 1.66}}, "share_of_the_face_hidden_from_above": 0.76, "widest_opening_from_above_Å": 3.5, "widest_opening_with_one_missing_Å": 5.1, "face's_protons_left_in_the_cell": {"O–H": 5}, "energy_of_adding_the_first_eV": {"r²SCAN+rVV10": -1.02, "rev-vdW-DF2": -0.89, "optB88-vdW": -1.01, "HSE06-D3(BJ)": -1.08, "ωB97M-V": -1.03, "spread": "0.19 eV (19%)"}, "loss_by_heat": {"equation": "C₃H₉OSi* + H* → C₃H₁₀OSi", "note": "In r²SCAN+rVV10 its top is crossed far faster than this, and the rate is set by the escape of what leaves.", "reaction_energy_with_the_by_product_adsorbed_eV": {"r²SCAN+rVV10": 0.79, "rev-vdW-DF2": 0.72, "optB88-vdW": 0.72, "HSE06-D3(BJ)": 0.78, "ωB97M-V": 0.82, "spread": "0.10 eV (13%)"}, "reaction_energy_with_the_by_product_in_the_gas_eV": {"r²SCAN+rVV10": 2.28, "rev-vdW-DF2": 2.02, "optB88-vdW": 2.25, "HSE06-D3(BJ)": 2.31, "ωB97M-V": 2.36, "spread": "0.34 eV (15%)"}, "vibrations": "calculated", "log10_rate_per_molecule_per_second": {"r²SCAN+rVV10": [-7.8, -2.8, 0.5], "rev-vdW-DF2": [-4.7, -0.3, 2.6], "optB88-vdW": [-7.4, 0.8], "HSE06-D3(BJ)": [-8.2, -3.1, 0.3], "ωB97M-V": [-8.7, -3.6, -0.1]}}, "loss_by_H₂O": {"equation": "C₃H₉OSi* + H₂O → C₃H₁₀OSi + OH*", "reaction_energy_with_the_by_product_in_the_gas_eV": {"r²SCAN+rVV10": 0.47, "rev-vdW-DF2": 0.45, "optB88-vdW": 0.6, "HSE06-D3(BJ)": 0.62, "ωB97M-V": 0.55, "spread": "0.17 eV (36%)"}, "vibrations": "calculated", "log10_rate_per_molecule_per_second": {"r²SCAN+rVV10": [0.6, 1.0, 1.1], "rev-vdW-DF2": [0.1, 0.3, 0.5], "optB88-vdW": [0.1, 0.5, 0.7], "HSE06-D3(BJ)": [-0.7, -0.3, 0.0], "ωB97M-V": [-0.4, 0.3, 0.5], "spread": [1.3, 1.3, 1.1]}}}}, "precursor_on_a_full_layer": {"Mo(110)": {"note": "These take the layer as given, though r²SCAN+rVV10 doesn't show it to stay at 150 or 250 or 350 °C.", "cell": "1.54 nm², with 151 atoms in the slab and its layer, 2×2 k-points and a cutoff of 510 eV", "whole_molecule": {"held_by": "bonding of its Ga to an inhibitor's C and bonding of its Cl to the face's Mo", "shortest_distances_Å": {"its Cl to the face's Mo": 2.58, "its Ga to an inhibitor's C": 1.94}, "height_of_its_Ga_above_the_undisturbed_layer's_highest_heavy_atom_Å": -1.3, "bader_charge_of_the_bound_molecule_e": -0.5, "binding_energy_eV": {"r²SCAN+rVV10": -2.13, "rev-vdW-DF2": -1.86, "optB88-vdW": -2.07, "spread": "0.27 eV (13%)"}, "vibrations": "estimated", "desorption": {"log10_prefactor_per_second_at_250_C": 17.2, "log10_rate_constant_per_second": {"r²SCAN+rVV10": [-6.9, -2.3, 0.8], "rev-vdW-DF2": [-3.7, 0.3, 3.0], "optB88-vdW": [-6.3, -1.7, 1.3], "spread": [3.2, 2.6, 2.2]}}}, "fastest_reaction_by_r²SCAN+rVV10_at_250_C": {"equation": "[C₅H₁₄NSi]* + GaCl₃ → Cl* + [C₅H₁₄NSi]GaCl₂*, where the inhibitor's group is in square brackets, and the product has changes beyond this equation (1 more Cl parted from the Ga)", "doubts": ["Some of these results are doubtful; see the notes after them."], "sort": "an attack at the N that anchors the inhibitor, with a ligand going to the face's Mo", "reaction_energy_eV": {"r²SCAN+rVV10": -4.28, "rev-vdW-DF2": -3.98, "optB88-vdW": -3.98, "spread": "0.30 eV (7%)"}, "vibrations": "estimated", "notes_on_the_results": {"doubts": ["No barrier was found on the path to its product, so its rate is an upper limit.", "That nothing hinders its way from the gas is the learned potential's finding alone.", "Other bonds changed too, or an inhibitor was pushed up, and the energies include that."]}}, "other_reactions": [{"doubts": ["Some of these results are doubtful; see the notes after them."], "r²SCAN+rVV10": {"reaction_energy_eV": -4.48}, "notes_on_the_results": {"doubts": ["Its top is a constrained structure, and no saddle.", "Its top is a structure with the whole precursor held where its way in between the inhibitors was hardest in the learned potential. That top, and so the barrier, are those of getting in between the inhibitors, and not of the change in bonds.", "The search moved inhibitors by up to 1.8 Å across the face, and the energies include that. No barrier to those moves was calculated, so the layer may block more than this shows.", "Other bonds changed too, or an inhibitor was pushed up, and the energies include that."]}}]}, "HfO₂": {"note": "These take the layer as given, though r²SCAN+rVV10 doesn't show it to stay at 350 °C.", "cell": "1.19 nm², with 141 atoms in the slab and its layer, 1×1 k-points and a cutoff of 540 eV", "not_searched": ["The clean face's reaction GaCl₃ → GaCl₂* + Cl* wasn't searched here."], "whole_molecule": {"held_by": "bonding of its Ga to the face's O and bonding of its Cl to the face's Hf", "shortest_distances_Å": {"its Cl to the face's Hf": 3.01, "its Ga to the face's O": 1.89}, "height_of_its_Ga_above_the_undisturbed_layer's_highest_heavy_atom_Å": -2.9, "bader_charge_of_the_bound_molecule_e": -0.13, "binding_energy_eV": {"r²SCAN+rVV10": -1.94, "rev-vdW-DF2": -1.55, "optB88-vdW": -1.82, "HSE06-D3(BJ)": -2.07, "ωB97M-V": -2.09, "spread": "0.54 eV (28%)"}, "vibrations": "estimated", "desorption": {"log10_prefactor_per_second_at_250_C": 17.5, "log10_rate_constant_per_second": {"r²SCAN+rVV10": [-5.6, -1.2, 1.8], "rev-vdW-DF2": [-1.0, 2.6, 4.9], "optB88-vdW": [-4.2, 0.0, 2.8], "HSE06-D3(BJ)": [-7.2, -2.5, 0.7], "ωB97M-V": [-7.4, -2.7, 0.6], "spread": [6.4, 5.3, 4.3]}}}, "other_reactions": [{"equation": "O–[C₃H₉Si]* + GaCl₃ → O–GaCl₂* + [C₃H₉Si]Cl, where the inhibitor's group is in square brackets", "r²SCAN+rVV10": {"reaction_energy_with_the_by_product_in_the_gas_eV": -1.11}}]}}, "precursor_on_a_layer_with_one_molecule_missing": {"Mo(110)": {"note": "These take the layer as given, though r²SCAN+rVV10 doesn't show it to stay at 150 or 250 or 350 °C.", "cell": "1.54 nm², with 130 atoms in the slab and its layer, 2×2 k-points and a cutoff of 510 eV", "not_searched": ["No further reaction was searched, since in the learned potential the precursor reacts freely with the face itself."], "whole_molecule": "No adsorbed state in which it stays whole is given.", "fastest_reaction_by_r²SCAN+rVV10_at_250_C": {"equation": "GaCl₃ → GaCl₂* + Cl*, where the product has changes beyond this equation (1 more Cl parted from the Ga)", "doubts": ["Some of these results are doubtful; see the notes after them."], "sort": "scission of its Ga–Cl bond", "reaction_energy_eV": {"r²SCAN+rVV10": -5.3, "rev-vdW-DF2": -4.93, "optB88-vdW": -4.94, "spread": "0.37 eV (7%)"}, "vibrations": "from the clean face", "notes_on_the_results": {"doubts": ["No barrier was found on the path to its product, so its rate is an upper limit.", "That nothing hinders its way from the gas is the learned potential's finding alone.", "Other bonds changed too, or an inhibitor was pushed up, and the energies include that."]}}, "other_reactions": [{"equation": "GaCl₃ → its products* (Ga–Cl parted)", "doubts": ["Some of these results are doubtful; see the notes after them."], "r²SCAN+rVV10": {"reaction_energy_eV": -5.24}, "notes_on_the_results": {"doubts": ["No barrier was found.", "That nothing hinders its way from the gas is the learned potential's finding alone."]}}], "notes_on_the_results": {"doubts": ["No sound bound state of the whole precursor was found, but a pose reacted as DFT relaxed it."]}}, "HfO₂": {"note": "These take the layer as given, though r²SCAN+rVV10 doesn't show it to stay at 350 °C.", "cell": "1.19 nm², with 129 atoms in the slab and its layer, 1×1 k-points and a cutoff of 540 eV", "not_searched": ["The clean face's reaction GaCl₃ → GaCl₂* + Cl* wasn't searched here."], "whole_molecule": {"held_by": "bonding of its Ga to the face's O and hydrogen bonding of its Cl to the face's H", "shortest_distances_Å": {"its Cl to the face's H": 2.24, "its Ga to the face's O": 1.88}, "height_of_its_Ga_above_the_undisturbed_layer's_highest_heavy_atom_Å": -2.0, "bader_charge_of_the_bound_molecule_e": -0.12, "binding_energy_eV": {"r²SCAN+rVV10": -2.01, "rev-vdW-DF2": -1.67, "optB88-vdW": -1.87, "HSE06-D3(BJ)": -2.15, "ωB97M-V": -2.04, "spread": "0.48 eV (24%)"}, "vibrations": "estimated", "desorption": {"log10_prefactor_per_second_at_250_C": 17.5, "log10_rate_constant_per_second": {"r²SCAN+rVV10": [-6.5, -1.9, 1.2], "rev-vdW-DF2": [-2.4, 1.4, 4.0], "optB88-vdW": [-4.8, -0.5, 2.4], "HSE06-D3(BJ)": [-8.1, -3.2, 0.1], "ωB97M-V": [-6.8, -2.2, 1.0], "spread": [5.7, 4.6, 3.9]}}}, "other_reactions": [{"equation": "O–[C₃H₉Si]* + GaCl₃ → O–GaCl₂* + [C₃H₉Si]Cl, where the inhibitor's group is in square brackets", "r²SCAN+rVV10": {"reaction_energy_with_the_by_product_in_the_gas_eV": 0.04}}]}}, "run_times": {"about": "Measured hours of all the calculations that this pair draws on, most of which other records share. A card is a GPU.", "programs": ["dft", "dft", "PET-MAD-S 1.6.0", "dft-python", "simple-dftd3 1.7"], "r²SCAN+rVV10": {"core_hours": 1441.26}, "rev-vdW-DF2": {"core_hours": 119.85}, "optB88-vdW": {"core_hours": 139.92}, "HSE06-D3(BJ)": {"core_hours": 95.54, "card_hours": 0.21}, "ωB97M-V": {"core_hours": 333.1, "card_hours": 0.46}, "searches, and other runs": {"core_hours": 638.95, "card_hours": 0.22}}}